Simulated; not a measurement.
{"formula": "Ba2Pd4ZnGe3", "space_group": "P-4m2", "property": "relaxed structure and formation energy", "method": {"name": "r²SCAN", "program": "dft", "known_error": "On alloys and other crystals with few anions or none in our tests, it missed measured formation enthalpies by 0.05 eV per atom and volumes by 1.5% on average. Its competing phases and elements may have used any of our builds. Put on one zero, their energies agreed within 0.13 meV per atom in nine of ten, but about one magnetic run in fifty ended in another state."}, "notes": ["A learned potential took the relaxation's first steps, and DFT finished it. No distortion of lower symmetry was looked for, except any that an order of spins or orbitals brings, so the crystal may be unstable against one.", "The hull is built from a list of measured and predicted phases of these elements, in the same method. Most of those were relaxed by a learned potential and then loosely by DFT, which in a few left the potential's cell as it was.", "In our tests the cohesive energies of 22 transition metals missed by 0.4 eV per atom on average, and a compound carries its elements' errors in proportion.", "The states at the Fermi level are averaged over about 0.1 eV.", "A label such as Pd1 counts that element's sites, in the structure's order.", "Our list of phases has no other structure of this formula, so none was compared."], "structure": {"cell": {"a": 4.517, "c": 10.293}, "sites": [["Ba", "2g", 0, 0.5, 0.2525], ["Pd", "1a", 0, 0, 0], ["Pd", "1b", 0.5, 0.5, 0], ["Pd", "2g", 0, 0.5, 0.6242], ["Zn", "1c", 0.5, 0.5, 0.5], ["Ge", "1d", 0, 0, 0.5], ["Ge", "2g", 0, 0.5, 0.8831]], "relaxed_in": "r²SCAN", "before_relaxation": {"source": "a calculated one from the Alexandria database", "space_group": "P-4m2", "cell": {"a": 4.559, "c": 10.35}, "sites": [["Ba", "2g", 0, 0.5, 0.2523], ["Pd", "1a", 0, 0, 0], ["Pd", "1b", 0.5, 0.5, 0], ["Pd", "2g", 0, 0.5, 0.6255], ["Zn", "1c", 0.5, 0.5, 0.5], ["Ge", "1d", 0, 0, 0.5], ["Ge", "2g", 0, 0.5, 0.883]]}}, "values": {"formation_energy_eV_per_atom": -0.66, "energy_above_hull_meV_per_atom": 64, "cohesive_energy_eV_per_atom": 4.02, "band_gap_eV": 0.0, "states_at_fermi_level_per_eV_per_atom": 0.56, "unenhanced_sommerfeld_coefficient_mJ_per_K2_per_mol_of_atoms": 1.33, "density_g_per_cm3": 7.78, "volume_Å3_per_atom": 21.0, "magnetic_order": "none", "dimensions_of_bonding": 3, "is_polar": false, "nearest_neighbours_Å": {"Pd–Ge": 2.56, "Pd–Zn": 2.6, "Ba–Zn": 3.4}, "neighbours": {"Ba": "2 Zn at 3.40 Å, 6 Ge (2 at 3.40 and 4 at 3.49 Å) and 8 Pd at 3.44 Å [1 more Ge at 3.80 Å]", "Pd1 and Pd2": "4 Ge at 2.56 Å, 4 Pd at 3.19 Å and 4 Ba at 3.44 Å", "Pd3": "2 Zn at 2.60 Å, 3 Ge (2 at 2.60 and 1 at 2.66 Å) and 4 Ba at 3.44 Å", "Zn": "4 Pd at 2.60 Å, 4 Ge at 3.19 Å and 4 Ba at 3.40 Å", "Ge1": "4 Pd at 2.60 Å, 4 Zn at 3.19 Å and 4 Ba at 3.40 Å", "Ge2": "5 Pd (4 at 2.56 and 1 at 2.66 Å) and 4 Ba at 3.49 Å [1 more Ba at 3.80 Å]"}, "shortest_distances_of_other_pairs_Å": {"Ge–Ge": 4.0}, "lowest_mixture_of_other_formulas": [{"formula": "BaPd2Ge2", "space_group": "Cmcm", "share_of_atoms": 0.5, "formation_energy_eV_per_atom": -0.717, "structure_is_from": "Alexandria"}, {"formula": "BaPdGe", "space_group": "P2_13", "share_of_atoms": 0.3, "formation_energy_eV_per_atom": -0.822, "structure_is_by_analogy": true}, {"formula": "PdZn", "space_group": "P4/mmm", "share_of_atoms": 0.2, "formation_energy_eV_per_atom": -0.596, "structure_is_from": "the Materials Project"}], "energy_above_that_mixture_meV_per_atom": 64}, "notes_on_the_results": {"notes": ["The formation energy is relative to bcc Ba, fcc Pd (ferromagnetic in r²SCAN, unlike the real metal; the moments lower that metal by about 10 meV per Pd atom), hcp Zn and diamond Ge.", "No lower state came from starting with parallel spins."]}, "run_times": {"relaxation_and_ground_state": ["The learned potential PET-MAD, first guess at the structure, which DFT may not use (10 atoms): 14 s on 4 vCPUs (AMD EPYC).", "r²SCAN single point, 5 runs (10 atoms): from 15 s (144 k-points, light settings) to 34 s (432 k-points) on 4 vCPUs (AMD EPYC), summing to 2.1 min.", "r²SCAN relaxation, 2 runs (10 atoms, 5 steps): 16 s (192 k-points) and 21 s (432 k-points) on 16 vCPUs (AMD EPYC).", "r²SCAN single point with band energies (10 atoms, 216 k-points, bands at 121 k-points): 23 s on 16 vCPUs (AMD EPYC).", "Together these used 25 vCPU-minutes."]}}